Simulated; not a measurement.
{"formula": "RbAgThTe3", "space_group": "Cmcm", "property": "band gap", "method": {"name": "HSE06, without phonons or spin–orbit coupling, but for the values that name the coupling", "program": "dft", "known_error": "In our tests on 80 compounds of Cu or Ag, HSE06 missed the measured gap by 0.35 eV on average, and was usually too narrow."}, "notes": ["The change that spin–orbit coupling makes to the gap is from HSE06 made self-consistent with it.", "Coordinates of k are in the reciprocal axes of the conventional cell."], "structure": {"cell": {"a": 4.532, "b": 15.817, "c": 11.704}, "sites": [["Rb", "4c", 0, 0.2491, 0.25], ["Ag", "4c", 0, 0.5356, 0.25], ["Th", "4a", 0, 0, 0], ["Te", "4c", 0, 0.9283, 0.25], ["Te", "8f", 0, 0.367, 0.5509]], "relaxed_in": "r²SCAN+rVV10", "starting_structure": "a calculated one from the Open Quantum Materials Database"}, "values": {"band_gap_eV": 1.83, "gap_type": "indirect", "valence_top_at": "Γ", "conduction_bottom_at": "zone-boundary point k = (0, 1, 0)", "least_direct_gap_eV": 1.94, "least_direct_gap_at": "zone-boundary point k = (0, 1, 0)", "band_gap_with_spin_orbit_eV": 1.65, "least_direct_gap_with_spin_orbit_eV": 1.77}, "ground_state": {"method": "r²SCAN+rVV10", "program": "dft", "energy_above_hull_meV_per_atom": 0, "band_gap_eV": 1.59, "band_gap_with_spin_orbit_eV": 1.44, "magnetic_order": "none"}, "run_times": {"this_property": ["HSE06 single point with band energies (12 atoms, 24 k-points, bands at 4 k-points): 21 s on 16 vCPUs (AMD EPYC).", "HSE06 single point (12 atoms, 12 k-points): 9 s on 16 vCPUs (AMD EPYC).", "HSE06+SOC single point (12 atoms, 12 k-points): 74 s on 16 vCPUs (AMD EPYC).", "Together these used 28 vCPU-minutes."]}}